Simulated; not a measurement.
{"formula": "Ti6BeSb2", "space_group": "P-62m", "property": "Bader charges", "method": {"name": "r²SCAN, with Bader's analysis of the density", "program": "our DFT code", "known_error": "In our tests on over 100 crystals, our DFT code's and VASP's mean charges of an element differed by 0.01 e in the median, and by about 0.3 e at most, in perchlorates, where our DFT code's match a calculation with all the electrons."}, "notes": ["Sites are numbered by element in the order of the structure's list, and are given only where an element's atoms differ by 0.05 e or more.", "A Bader charge is not an oxidation state: in a salt it's usually smaller, and in an alloy it also counts how the atoms share the space.", "Our own script averages the atoms' charges, and gives any maximum of the density on a bond between two like atoms of a non-metal or metalloid to those atoms.", "Electrons between the atoms, as in an electride, count as an atom's unless the density has a maximum there.", "The values leave out spin–orbit coupling."], "values": {"mean_charges_e": {"Ti": 0.88, "Be": -1.64, "Sb": -1.82}, "charges_of_unlike_sites_e": {"Ti1": 0.94, "Ti2": 0.82}, "mean_basin_volumes_Å3": {"Ti": 13.4, "Be": 16.2, "Sb": 29.6}}, "structure": {"cell": {"a": 7.092, "c": 3.569}, "sites": [["Ti", "3f", 0.3863, 0, 0], ["Ti", "3g", 0.771, 0, 0.5], ["Be", "1a", 0, 0, 0], ["Sb", "2d", "1/3", "2/3", 0.5]], "relaxed_in": "r²SCAN", "starting_structure": "a calculated one from the Open Quantum Materials Database"}, "ground_state": {"method": "r²SCAN", "program": "our DFT code", "energy_above_hull_meV_per_atom": 0, "magnetic_order": "none"}, "run_times": {"this_property": ["Our DFT code, r²SCAN single point with Bader charges (9 atoms, 686 k-points): 63 s on 4 vCPUs (Intel Xeon)."]}}